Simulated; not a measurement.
{"formula": "Hf3NiIr2ZnAl2", "space_group": "Amm2", "property": "relaxed structure and formation energy", "method": {"name": "r²SCAN", "program": "dft", "known_error": "On alloys and other crystals with few anions or none in our tests, it missed measured formation enthalpies by 0.05 eV per atom and volumes by 1.5% on average. Its competing phases and elements may have used any of our builds. Put on one zero, their energies agreed within 0.13 meV per atom in nine of ten, but about one magnetic run in fifty ended in another state."}, "notes": ["A learned potential took the relaxation's first steps, and DFT finished it. No distortion of lower symmetry was looked for, except any that an order of spins or orbitals brings, so the crystal may be unstable against one.", "The values with spin–orbit coupling rest on a further run, with no atom moved. All the others leave it out.", "The hull is built from a list of measured and predicted phases of these elements, in the same method. Most of those were relaxed by a learned potential and then loosely by DFT, which in a few left the potential's cell as it was.", "In our tests the cohesive energies of 22 transition metals missed by 0.4 eV per atom on average, and a compound carries its elements' errors in proportion.", "The states at the Fermi level are averaged over about 0.1 eV.", "A label such as Hf1 counts that element's sites, in the structure's order.", "Our list of phases has no other structure of this formula, so none was compared."], "values": {"formation_energy_eV_per_atom": -0.823, "energy_above_hull_meV_per_atom": 16, "cohesive_energy_eV_per_atom": 6.01, "band_gap_eV": 0.0, "states_at_fermi_level_per_eV_per_atom": 0.53, "unenhanced_sommerfeld_coefficient_mJ_per_K2_per_mol_of_atoms": 1.26, "density_g_per_cm3": 12.4, "volume_Å3_per_atom": 16.34, "magnetic_order": "none", "formation_energy_with_spin_orbit_eV_per_atom": -0.827, "band_gap_with_spin_orbit_eV": 0.0, "states_at_fermi_level_with_spin_orbit_per_eV_per_atom": 0.56, "dimensions_of_bonding": 3, "is_polar": true, "nearest_neighbours_Å": {"Ni–Al": 2.43, "Ni–Zn": 2.49, "Ir–Al": 2.71, "Hf–Ir": 2.74}, "neighbours": {"Hf1": "4 Ir at 2.75 Å, 1 Ni at 2.89 Å, 2 Zn at 2.94 Å, 4 Al at 3.02 Å and 2 Hf at 3.32 Å", "Hf2": "4 Ir (2 at 2.74 and 2 at 2.75 Å), 1 Ni at 2.84 Å, 2 Zn at 2.96 Å, 4 Al (2 at 3.02 and 2 at 3.03 Å) and 2 Hf at 3.32 Å", "Ni": "4 Al at 2.43 Å, 2 Zn at 2.49 Å and 3 Hf (2 at 2.84 and 1 at 2.89 Å)", "Ir": "2 Al at 2.71 Å, 6 Hf (2 at 2.74 and 4 at 2.75 Å) and 1 Zn at 2.76 Å", "Zn": "2 Ni at 2.49 Å (83° apart), 2 Ir at 2.76 Å and 6 Hf (2 at 2.94 and 4 at 2.96 Å)", "Al": "2 Ni at 2.43 Å (86° apart), 2 Ir at 2.71 Å and 6 Hf (4 at 3.02 and 2 at 3.03 Å)"}, "shortest_distances_of_other_pairs_Å": {"Al–Al": 3.07, "Zn–Al": 3.15, "Ni–Ni": 3.32, "Ir–Ir": 3.32, "Zn–Zn": 3.32}, "lowest_mixture_of_other_formulas": [{"formula": "Hf3NiIr2Al3", "space_group": "P-62m", "share_of_atoms": 0.5, "formation_energy_eV_per_atom": -0.905, "structure_is_from": "OQMD"}, {"formula": "HfIrZn", "space_group": "Cmcm", "share_of_atoms": 0.333, "formation_energy_eV_per_atom": -0.824, "structure_is_from": "OQMD"}, {"formula": "HfNiAl", "space_group": "P-62m", "share_of_atoms": 0.167, "formation_energy_eV_per_atom": -0.674, "structure_is_from": "the Materials Project"}], "energy_above_that_mixture_meV_per_atom": 16}, "structure": {"cell": {"a": 3.317, "b": 12.338, "c": 7.186}, "sites": [["Hf", "2a", 0, 0, 0], ["Hf", "4d", 0, 0.196, 0.391], ["Ni", "2a", 0, 0, 0.5972], ["Ir", "4e", 0.5, 0.1701, 0.0889], ["Zn", "2b", 0.5, 0, 0.3379], ["Al", "4e", 0.5, 0.1242, 0.7202]], "relaxed_in": "r²SCAN", "before_relaxation": {"source": "a calculated one from the Open Quantum Materials Database", "space_group": "Amm2", "cell": {"a": 3.419, "b": 12.237, "c": 7.135}, "sites": [["Hf", "2a", 0, 0, 0], ["Hf", "4d", 0, 0.1987, 0.3868], ["Ni", "2a", 0, 0, 0.5966], ["Ir", "4e", 0.5, 0.17, 0.0859], ["Zn", "2b", 0.5, 0, 0.3391], ["Al", "4e", 0.5, 0.1231, 0.7156]]}}, "notes_on_the_results": {"notes": ["The formation energy is relative to hcp Hf, ferromagnetic fcc Ni, fcc Ir, hcp Zn and fcc Al.", "No lower state came from starting with parallel spins."]}, "run_times": {"relaxation_and_ground_state": ["The learned potential PET-OMat, first guess at the structure, which DFT may not use (9 atoms): 12 s on 4 vCPUs (AMD EPYC).", "r²SCAN single point, 5 runs (9 atoms): from 16 s (210 k-points, light settings) to 37 s (600 k-points) on 4 vCPUs (AMD EPYC), summing to 2.1 min.", "r²SCAN relaxation, 2 runs (9 atoms): 26 s (240 k-points, 8 steps) and 26 s (600 k-points, 5 steps) on 16 vCPUs (AMD EPYC).", "r²SCAN single point with band energies (9 atoms, 288 k-points, bands at 256 k-points): 18 s on 16 vCPUs (AMD EPYC).", "r²SCAN single point with density of states (9 atoms, 144 k-points, 1,152-point k-mesh for the density of states): 12 s on 16 vCPUs (AMD EPYC).", "r²SCAN+SOC single point with density of states (9 atoms, 144 k-points, 1,152-point k-mesh for the density of states): 45 s on 16 vCPUs (AMD EPYC).", "Together these used 43 vCPU-minutes."]}}